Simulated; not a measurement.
{"formula": "SrMnGe2O6", "space_group": "C2/c", "property": "magnetic ordering temperature, exchange couplings and magnons", "method": {"name": "r²SCAN+U (U = 1.7 eV on Mn) fit to collinear orders' energies, with a classical Monte Carlo", "program": "The DFT code and UppASD 6.0.2", "known_error": "On oxides and fluorides with a U it was mostly too low, and came within a quarter of the measured ordering temperature for 7 of 9 in our first test but only 1 of 11 in a second, where it gave 0.1 to 2 times the measured one, and it was far too high for a ferromagnetic iodide."}, "notes": ["The couplings are from the energies of collinear orders, with the relaxed crystal held. 14 runs were made, in cells of up to 40 atoms. The k-meshes have 18 to 40 points.", "The magnons are from linear spin-wave theory without anisotropy.", "The Curie–Weiss temperature is much rougher than an ordering temperature, and can have the wrong sign where couplings compete.", "A coupling's neighbours are the number of such pairs that an atom of its first site has, on average.", "With the same couplings, quantum spins S would have mean-field and Curie–Weiss temperatures (S + 1)/S times as large as these classical ones.", "With a U the couplings and magnons may still be too strong. Classical spins order too low, which can hide that in the temperature.", "The remaining notes are on the crystal's structure and ground state.", "In our tests on oxides of divalent Mn or Ni, the gap in r²SCAN with a U was mostly too narrow, by up to 1.8 eV.", "r²SCAN+U can choose the wrong magnetic order, or give one to a crystal that really has none."], "values": {"neel_temperature_K": 12, "mean_field_temperature_K": 17, "curie_weiss_temperature_K": -19, "model_keeps_the_order": true, "magnon_bandwidth_meV": 1.9, "fastest_magnon_speed_km_per_s": 1.4, "slowest_magnon_speed_km_per_s": 0.41, "mean_spins_with_what_they_induce_μB": {"Mn": 5.0}, "chief_couplings": [{"pair": "Mn–Mn", "distance_Å": 3.28, "neighbours": 2, "spins": "parallel", "J_meV": -0.11}, {"pair": "Mn–Mn", "distance_Å": 5.53, "neighbours": 2, "spins": "parallel", "J_meV": 0.02}, {"pair": "Mn–Mn", "distance_Å": 6.0, "neighbours": 2, "spins": "opposed", "J_meV": -1.32}, {"pair": "Mn–Mn", "distance_Å": 7.01, "neighbours": 4, "spins": "opposed", "J_meV": -0.49}, {"pair": "Mn–Mn", "distance_Å": 7.12, "neighbours": 2, "spins": "opposed", "J_meV": -0.04}]}, "structure": {"cell": {"a": 10.395, "b": 9.42, "c": 5.529, "beta": 104.74}, "sites": [["Sr", "4e", 0, 0.1914, 0.25], ["Mn", "4e", 0, 0.5936, 0.25], ["Ge", "8f", 0.2178, 0.0953, 0.7812], ["O", "8f", 0.1108, 0.413, 0.1392], ["O", "8f", 0.142, 0.2544, 0.6823], ["O", "8f", 0.1465, 0.0219, 0.0181]], "relaxed_in": "r²SCAN+U (U = 1.7 eV on Mn)", "starting_structure": "a calculated one from the Materials Project"}, "ground_state": {"method": "r²SCAN+U", "program": "dft", "energy_above_hull_meV_per_atom": 0, "magnetic_order": "antiferromagnetic"}, "notes_on_the_results": {"notes": ["They are fitted to E = −Σ J e·e over pairs of unit vectors, so a positive J favours parallel spins. There are 5 couplings, out to 7.1 Å, which take in those of longer bonds. The fit misses the energies by 0.02 meV per spin, where those energies span 4.7 meV per spin.", "All of one atom's couplings add up to: Mn +4.50 meV. In such a sum each counts as positive where it favours this order. In the model, parallel spins lie 4.7 meV per spin above this order, with the structure held.", "In the model this order is stable against every small turn, so no spiral, canting or other order lies lower."]}, "run_times": {"this_property": ["r²SCAN+U single point, 12 runs (40 atoms, spin-polarised): from 11 s (20 k-points) to 23 s (24 k-points) on 16 vCPUs (AMD EPYC), summing to 3.3 min.", "r²SCAN+U single point, 2 runs (20 atoms, 40 k-points, spin-polarised): 24 to 32 s each on 4 vCPUs (AMD EPYC).", "UppASD, classical Heisenberg Monte Carlo temperature scan with the model's ground state and spin waves (4 spins and 24 couplings per cell, supercells of some thousands of spins): 17 s on 16 vCPUs (Intel Xeon).", "Together these used 62 vCPU-minutes."]}}